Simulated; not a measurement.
{"formula": "Y2PtZn", "space_group": "P2_1/m", "property": "plasma frequency and Fermi velocity", "method": {"name": "r²SCAN", "program": "The DFT code and BoltzTraP2 26.3.1", "known_error": "In our tests on 28 metals, its plasma frequencies missed the measured ones by 13% in the median and were mostly too high, most of all in the magnets Fe and FeSn, at 1.7 and 2.6 times the measured."}, "notes": ["BoltzTraP2 interpolated the bands from 2360 irreducible k-points. The sums over the Fermi surface are at 300 K, without spin–orbit coupling. The plasma frequency is Drude's, unscreened. All electrons are taken to have one mean free path λ, which isn't calculated. Correlations that make electrons heavier are left out."], "caution": "The crystal's structure or ground state is in some doubt; see the notes after the results.", "values": {"plasma_frequency_eV": 3.11, "rms_fermi_velocity_1e5_m_per_s": 3.34, "resistivity_times_mean_free_path_1e-16_ohm_m2": 18.4, "lowest_plasma_frequency_eV": 2.65, "highest_plasma_frequency_eV": 3.34, "resistivity_times_mean_free_path_along_best_axis_1e-16_ohm_m2": 15.8, "resistivity_times_mean_free_path_along_worst_axis_1e-16_ohm_m2": 24.6}, "structure": {"cell": {"a": 5.831, "b": 4.477, "c": 7.519, "beta": 112.75}, "sites": [["Y", "2e", 0.2121, 0.25, 0.4302], ["Y", "2e", 0.2335, 0.25, 0.9169], ["Pt", "2e", 0.645, 0.25, 0.2902], ["Zn", "2e", 0.6683, 0.25, 0.7939]], "relaxed_in": "r²SCAN", "starting_structure": "a calculated one from the Alexandria database"}, "ground_state": {"method": "r²SCAN", "program": "dft", "energy_above_hull_meV_per_atom": 0, "magnetic_order": "none"}, "notes_on_the_results": {"notes": ["The plasma frequency is 3.34 eV at 15° from c, 3.29 along b and 2.65 at 15° from the normal to the bc plane, with a root mean square of 3.11. On their own k-mesh, these sums have 0.75 states per eV and atom at the Fermi level.", "The resistivity times λ is 15.8 × 10⁻¹⁶ Ω m² at 7° from [10−1], 17.0 along b and 24.6 at 22° from the normal to the bc plane, with a harmonic mean of 18.4.", "The remaining notes are on the crystal's structure and ground state.", "Learned potentials relaxed some other structures of this formula and put them higher, and DFT didn't calculate them, so one may still be lower."]}, "run_times": {"this_property": ["r²SCAN single point with band energies, 8 runs (8 atoms, 270 k-points): from 9 s (bands at 126 k-points) to 29 s (bands at 1,180 k-points) on 16 vCPUs (AMD EPYC), summing to 2.3 min.", "BoltzTraP2, band interpolation and Boltzmann transport, 4 runs (8 atoms, 6 bands): from 3 s (126 irreducible k-points) to 31 s (2,360 irreducible k-points) on 4 vCPUs (AMD EPYC), summing to 43 s.", "Together these used 40 vCPU-minutes."]}}